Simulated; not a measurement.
{"formula": "EuMgSi", "space_group": "Pnma", "property": "vacancy", "of": {"defect": "Mg vacancy", "charge": 0}, "method": {"name": "r²SCAN supercell, relaxed in a fixed cell", "program": "dft", "known_error": "In 25 pure metals the vacancy's energy was 0.3 eV from the measured one on average and up to 1.1 eV off; no alloy or metallic compound was checked, and of magnetic compounds only two oxides, whose O vacancies were 0.3 and 0.9 eV too high."}, "notes": ["It is in a ferromagnetic supercell of 48 atoms that repeats every 11.3 Å.", "Without a U, a semilocal functional misjudges the 4f shell of Eu. So a vacancy that changes the number of 4f electrons may be 1 eV or more off, and in an oxide one that adds to them is probably too cheap.", "In the compound the chemical potential of Mg is at most its element's, and wherever it is lower, the vacancy costs less by as much.", "The remaining notes are on the crystal's structure and ground state.", "r²SCAN puts Eu's filled 4f levels too high, which narrows the gap of a compound of divalent Eu or closes it, and its volume can be 5% too small.", "r²SCAN can choose the wrong magnetic order in a metal."], "structure": {"cell": {"a": 7.571, "b": 4.487, "c": 8.391}, "sites": [["Eu", "4c", 0.017, 0.25, 0.1834], ["Mg", "4c", 0.1459, 0.25, 0.5646], ["Si", "4c", 0.2761, 0.25, 0.8887]], "relaxed_in": "r²SCAN", "starting_structure": "a calculated one from the Materials Project"}, "values": {"formation_energy_with_its_atom_put_in_its_element_eV": 1.39, "the_same_with_no_atom_moved_eV": 1.8, "element_as": "hcp Mg (space group P6_3/mmc)", "change_of_net_moment_muB": -1.9}, "ground_state": {"method": "r²SCAN", "program": "dft", "energy_above_hull_meV_per_atom": 0, "magnetic_order": "ferromagnetic"}, "notes_on_the_results": {"notes": ["Relaxing moves the nearest atoms: 4 Si by 0.09 to 0.20 Å outwards.", "A learned potential (PET-OMat) gave DFT its first guess, and found no other low minimum by pushing the atoms around this vacancy."]}, "run_times": {"this_property": ["The learned potential PET-OMat, relaxations of a supercell with a vacancy (47 atoms, 1 defect position): 23 s on 16 vCPUs (Intel Xeon).", "r²SCAN relaxation in a fixed cell, 2 runs (16 k-points, spin-polarised): 72 s (48 atoms, 5 steps) and 88 s (47 atoms, 4 steps) on 16 vCPUs (AMD EPYC).", "r²SCAN single point, 3 runs (spin-polarised): from 27 s (12 atoms, 500 k-points) to 4.1 min (47 atoms, 5×5×5 k-mesh) on 16 vCPUs (AMD EPYC), summing to 5.8 min.", "r²SCAN single point (12 atoms, 64 k-points, spin-polarised): 20 s on 4 vCPUs (AMD EPYC).", "Together these used 2.4 vCPU-hours.", "Its runs, timed or not, include those on the perfect crystal, but not any shared ones behind its element's energy."]}}